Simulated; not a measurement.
{"series": "Ru(C2H5)Cl(CO)3*, on the clean faces of conductors", "what_changes": "the face", "about": "These values are gathered from the members' own records, and the series may have further members that aren't given here. A pair of members is compared in the methods that have both. The methods disagree on it if two put it in opposite orders, each by more than any stated margin, and it's otherwise too close to tell if one is within that margin. Signs are counted likewise. A percentage is null where the mean size is within the margin. Agreement between methods doesn't show that they're right.", "quantities": [{"quantity": "the energy of Ru(solid) + 5 CH4(g) + 3 H2O(g) + HCl(g) → Ru(C2H5)Cl(CO)3* + 11 H2(g), in eV", "methods_and_checks": ["Plane-wave PAW DFT. rev-vdW-DF2 made the structures and vibrations, from starts that learned potentials proposed, and r²SCAN+rVV10, optB88-vdW and RPBE are single points on those structures. optB88-vdW is close kin to rev-vdW-DF2, so their agreement shows little, and RPBE has no dispersion, so it binds large fragments too weakly. A star marks what is adsorbed. Each fragment is alone in its cell on a clean face, where a film that grows is crowded and rough. Energies are electronic, with no zero-point energy unless they say so. Against 9 binding energies of H, O and small molecules on Ru, Rh and Ir, derived from measurements, the mean absolute error was 0.33 eV (29% of the mean size) in rev-vdW-DF2, 0.49 (43%) in r²SCAN+rVV10, 0.33 (29%) in optB88-vdW and 0.29 (25%) in RPBE. In rev-vdW-DF2, all of them were too strong. RPBE's error is mostly that of NH₃ and two alkanes, which it binds too weakly or not at all. In rev-vdW-DF2, 7 differences between them of over 0.2 eV (0.61 on average) were 25% off, and 100% had the right sign. So rev-vdW-DF2 missed our pass mark (0.2 eV and 25%, with differences under 50% off and 85% right in sign). Trends between faces are barely tested. No measured case had a halogen, a precursor or a large ligand, or was on Mo or a compound. In all 26 whole reactions that were checked against tabulated enthalpies (of metal halides, carbonyls and RuO₄), all four methods put the way from the gaseous precursor to the film too far uphill, by a mean 1.6 to 1.9 eV a molecule (47% to 57% of the mean size). Their spread doesn't show this error, and how it's shared among the steps is unknown."], "members": [{"member": "Ru(0001)", "note": "It has a ligand that touches its Ru only by another atom than the usual C, which is 2.72 Å away.", "rev-vdW-DF2": 3.5, "r²SCAN+rVV10": 3.86, "optB88-vdW": 3.2, "RPBE": 6.07}, {"member": "RuAl(100)", "note": "In DFT 1 of its 4 starts didn't stay whole, and the lowest of those became Ru(C2H5)(CO)3* + Cl*, so this minimum may be a high and short-lived one, whose energy is no guide to how strongly the face binds it.", "rev-vdW-DF2": 4.29, "r²SCAN+rVV10": 5.18, "optB88-vdW": 3.77, "RPBE": 6.0}, {"member": "RuAl(110)", "note": "It has a ligand that touches its Ru only by another atom than the usual C, which is 2.55 Å away.", "rev-vdW-DF2": 2.81, "r²SCAN+rVV10": 3.01, "optB88-vdW": 2.68, "RPBE": 5.49}], "agreement": {"margin": 0.05, "all methods but RPBE": {"on_each_member's_sign": {"agree": 3, "disagree": 0}, "on_each_pair's_order": {"agree": 3, "disagree": 0}}, "all methods": {"on_each_member's_sign": {"agree": 3, "disagree": 0}, "on_each_pair's_order": {"agree": 2, "disagree": 1}}, "r²SCAN+rVV10 against rev-vdW-DF2": {"on_each_member's_sign": {"agree": 3, "disagree": 0}, "on_each_pair's_order": {"agree": 3, "disagree": 0}, "mean_difference": 0.483, "mean_absolute_difference_as_percent_of_the_mean_size": 13.7, "mean_absolute_difference_in_changes_between_members_as_percent_of_their_mean_size": 46.6}, "optB88-vdW against rev-vdW-DF2": {"on_each_member's_sign": {"agree": 3, "disagree": 0}, "on_each_pair's_order": {"agree": 3, "disagree": 0}, "mean_difference": -0.317, "mean_absolute_difference_as_percent_of_the_mean_size": 9.0, "mean_absolute_difference_in_changes_between_members_as_percent_of_their_mean_size": 26.4}, "RPBE against rev-vdW-DF2": {"on_each_member's_sign": {"agree": 3, "disagree": 0}, "on_each_pair's_order": {"agree": 2, "disagree": 1}, "mean_difference": 2.32, "mean_absolute_difference_as_percent_of_the_mean_size": 65.7, "mean_absolute_difference_in_changes_between_members_as_percent_of_their_mean_size": 65.5}}}]}